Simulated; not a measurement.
{"formula": "RbNaAuAs", "space_group": "P2_1/m", "property": "band gap", "method": {"name": "HSE06, without phonons or spin–orbit coupling, but for the values that name the coupling", "program": "dft", "known_error": "In our tests on 150 semiconductors to which it gave 1 to 4 eV, HSE06 missed the measured gap by 0.3 eV on average, and was up to about 1 eV too narrow in ionic ones."}, "notes": ["HSE06's band edges were sought on its k-mesh, at points where the ground state's bands lie at or near their edges, and where its own levels pointed to a narrower gap. So a place that symmetry doesn't fix is usually taken from those bands, and is only rough.", "The change that spin–orbit coupling makes to the gap is from HSE06 made self-consistent with it.", "In our tests on 16 gaps under 4 eV, HSE06 with the coupling was 0.2 eV narrower than measured on average, and it can be 1 eV narrower in an ionic crystal.", "Coordinates of k are in the reciprocal axes of the conventional cell."], "values": {"band_gap_eV": 1.01, "gap_type": "indirect", "valence_top_at": "zone-boundary point k = (0, 0, 0.5)", "conduction_bottom_at": "Γ", "least_direct_gap_eV": 1.4, "least_direct_gap_at": "near k = (0.01, 0, 0.06)", "band_gap_with_spin_orbit_eV": 0.86, "least_direct_gap_with_spin_orbit_eV": 1.25}, "structure": {"cell": {"a": 5.86, "b": 5.835, "c": 6.586, "beta": 105.74}, "sites": [["Rb", "2e", 0.4469, 0.25, 0.8282], ["Na", "2e", 0.8245, 0.25, 0.5185], ["Au", "2a", 0, 0, 0], ["As", "2e", 0.2249, 0.25, 0.2983]], "relaxed_in": "r²SCAN+rVV10", "starting_structure": "a calculated one from the Open Quantum Materials Database"}, "ground_state": {"method": "r²SCAN+rVV10", "program": "dft", "energy_above_hull_meV_per_atom": 32, "band_gap_eV": 0.74, "band_gap_with_spin_orbit_eV": 0.6, "magnetic_order": "none"}, "run_times": {"this_property": ["HSE06 single point with band energies, 2 runs (8 atoms): 9 s (3×3×3 k-mesh, bands at 2 k-points) and 42 s (80 k-points, bands at 3 k-points) on 16 vCPUs (Intel Xeon).", "HSE06+SOC single point with band energies (8 atoms, 3×3×3 k-mesh, bands at 2 k-points): 30 s on 16 vCPUs (AMD EPYC).", "Together these used 22 vCPU-minutes."]}}